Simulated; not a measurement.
{"formula": "C6H4Cl2N2NiS", "space_group": "Pmma", "property": "magnetic ground state among collinear orders", "method": {"name": "r²SCAN+rVV10", "program": "dft", "known_error": "On insulators without a U in our tests, it told rightly whether a magnet has a net moment or is an antiferromagnet in 124 of 135, missed measured ordered moments by 0.4 μB on average, and gave an order to 9 of 22 that really have none. Its competing phases and elements may have used one too. Put on one zero, their energies agreed within 0.13 meV per atom in nine of ten, but about one magnetic run in fifty ended in another state."}, "notes": ["The moments are spins alone, and a site's is that within a sphere whose radius is about 0.4 of its atom's shortest bond.", "Without a U, the gap in r²SCAN+rVV10 of a compound with moments on an open d shell can be several times too narrow."], "caution": "Some of these results are doubtful; see the notes after them.", "structure": {"cell": {"a": 12.598, "b": 3.53, "c": 8.707}, "sites": [["Ni", "2a", 0, 0, 0], ["C", "4i", 0.1361, 0, 0.3741], ["C", "4i", 0.1929, 0, 0.2347], ["C", "4i", 0.1937, 0, 0.5074], ["N", "4i", 0.1527, 0, 0.0908], ["H", "4i", 0.0505, 0, 0.3731], ["H", "4i", 0.1525, 0, 0.6166], ["S", "2e", 0.25, 0, 0.9691], ["Cl", "4j", 0.0516, 0.5, 0.8269]], "relaxed_in": "r²SCAN+rVV10", "starting_structure": "a measured one from the Crystallography Open Database"}, "values": {"magnetic_order": "antiferromagnetic", "kind_of_order_is_decided_in_this_method": true, "net_moment_μB_per_formula_unit": 0.0, "site_moments_μB": {"Ni": [1.59, -1.59], "N": [0.04, -0.04], "Cl": [0.12, -0.12]}, "list_of_orders": [{"order": "the ground state's order (spins opposed in none of the Ni–Ni pairs at 3.53 Å, all at 6.30 Å and none at 8.71 Å)", "energy_meV_per_magnetic_atom": -3.4}, {"order": "spins opposed in none of the Ni–Ni pairs at 3.53 Å, all at 6.30 Å and all at 8.71 Å", "energy_meV_per_magnetic_atom": -3.4}, {"order": "spins opposed in none of the Ni–Ni pairs at 3.53 Å, half at 6.30 Å and none at 8.71 Å", "energy_meV_per_magnetic_atom": -1.7}, {"order": "spins opposed in none of the Ni–Ni pairs at 3.53 Å, half at 6.30 Å and all at 8.71 Å", "energy_meV_per_magnetic_atom": -1.7}, {"order": "parallel spins", "energy_meV_per_magnetic_atom": 0}, {"order": "spins opposed in all of the Ni–Ni pairs at 3.53 Å, all at 6.30 Å and all at 8.71 Å", "energy_meV_per_magnetic_atom": 9.7}]}, "ground_state": {"method": "r²SCAN+rVV10", "program": "dft", "energy_above_hull_meV_per_atom": 249}, "notes_on_the_results": {"notes": ["By their coarse meshes of k-points, the list's energies can be several meV off.", "Spins are parallel out to 3.53 Å, and opposed in all of the Ni–Ni pairs at 6.30 Å and in none at 7.06 Å. The spins form alternating (100) layers, 6.3 Å apart.", "This is the lowest state found from 15 collinear starts. The list's distances and energies, per Ni, are from rougher runs with fewer k-points, on the structure relaxed from parallel spins. With the two compared states relaxed and with the full k-points, this state lies 3.5 meV per Ni below parallel spins. The list leaves out further states, from 0.0 up."]}}